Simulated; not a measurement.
{"formula": "Hf2SnB", "space_group": "P6_3/mmc", "property": "Bader charges", "method": {"name": "r²SCAN, with Bader's analysis of the density", "program": "our DFT code", "known_error": "In our tests on over 100 crystals, our DFT code's and VASP's mean charges of an element differed by 0.01 e in the median, and by about 0.3 e at most, in perchlorates, where our DFT code's match a calculation with all the electrons."}, "notes": ["A Bader charge is not an oxidation state: in a salt it's usually smaller, and in an alloy it also counts how the atoms share the space.", "Our own script averages the atoms' charges, and gives any maximum of the density on a bond between two like atoms of a non-metal or metalloid to those atoms.", "Electrons between the atoms, as in an electride, count as an atom's unless the density has a maximum there.", "The values leave out spin–orbit coupling."], "values": {"mean_charges_e": {"Hf": 1.58, "Sn": -0.95, "B": -2.21}, "mean_basin_volumes_Å3": {"Hf": 14.4, "Sn": 29.3, "B": 16.3}}, "structure": {"cell": {"a": 3.437, "c": 14.573}, "sites": [["Hf", "4f", "1/3", "2/3", 0.586], ["Sn", "2c", "1/3", "2/3", 0.25], ["B", "2a", 0, 0, 0]], "relaxed_in": "r²SCAN", "starting_structure": "a calculated one from the Open Quantum Materials Database"}, "ground_state": {"method": "r²SCAN", "program": "our DFT code", "energy_above_hull_meV_per_atom": 72, "magnetic_order": "none"}, "run_times": {"this_property": ["Our DFT code, r²SCAN single point with Bader charges (8 atoms, 784 k-points): 22 s on 4 vCPUs (AMD EPYC)."]}}